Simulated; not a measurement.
{"formula": "MgRh4Zn2Al", "space_group": "P4/mmm", "property": "Bader charges", "method": {"name": "r²SCAN, with Bader's analysis of the density", "program": "our DFT code", "known_error": "In our tests on over 100 crystals, our DFT code's and VASP's mean charges of an element differed by 0.01 e in the median, and by about 0.3 e at most, in perchlorates, where our DFT code's match a calculation with all the electrons."}, "notes": ["Sites are numbered by element in the order of the structure's list, and are given only where an element's atoms differ by 0.05 e or more.", "A Bader charge is not an oxidation state: in a salt it's usually smaller, and in an alloy it also counts how the atoms share the space.", "Our own script averages the atoms' charges, and gives any maximum of the density on a bond between two like atoms of a non-metal or metalloid to those atoms.", "Electrons between the atoms, as in an electride, count as an atom's unless the density has a maximum there."], "structure": {"cell": {"a": 4.242, "c": 6.03}, "sites": [["Mg", "1a", 0, 0, 0], ["Rh", "4i", 0, 0.5, 0.2586], ["Zn", "1b", 0, 0, 0.5], ["Zn", "1c", 0.5, 0.5, 0], ["Al", "1d", 0.5, 0.5, 0.5]], "relaxed_in": "r²SCAN", "starting_structure": "a calculated one from the Open Quantum Materials Database"}, "values": {"mean_charges_e": {"Mg": 1.6, "Rh": -1.09, "Zn": 0.39, "Al": 2.0}, "charges_of_unlike_sites_e": {"Zn1": 0.44, "Zn2": 0.33}, "mean_basin_volumes_Å3": {"Mg": 4.9, "Rh": 19.1, "Zn": 10.9, "Al": 5.5}}, "ground_state": {"method": "r²SCAN", "program": "our DFT code", "energy_above_hull_meV_per_atom": 2, "magnetic_order": "none"}, "run_times": {"this_property": ["Our DFT code, r²SCAN single point with Bader charges (8 atoms, 810 k-points): 18 s on 4 vCPUs (AMD EPYC)."]}}